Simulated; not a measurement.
{"formula": "AgBi2Se3Cl", "space_group": "P2_1/m", "property": "Seebeck coefficient against doping and temperature", "of": {"carriers": "electrons"}, "method": {"name": "Boltzmann equation at a constant relaxation time, on HSE06's bands with spin–orbit coupling, as our own script fitted them to its levels and r²SCAN's", "program": "The DFT code and BoltzTraP2 26.3.1", "known_error": "In our tests on 16 doped crystals with gaps under 1 eV in r²SCAN, it missed 66 measured coefficients by 20 μV/K in the median, and nine in ten by under 70. Our checks add no k-points between the lines that a note describes, so a value can occasionally be off by several times what they show, above all where many bands cross near an edge, as in a supercell."}, "notes": ["Each mass is that of one parabolic band with as many electrons and the same conductivity or Seebeck coefficient. Those are of the electrons alone, and count the undoped crystal's own among them.", "The values without an axis are for grains of all orientations side by side. In so low a symmetry the axes are the conductivity's principal ones, which are found anew at each doping and temperature.", "While one sign of carrier conducts, the coefficient depends on how the relaxation time changes with energy, and not on its length. The second set of values has scattering in proportion to the density of states, which in doped crystals missed measurements by more, nearly always falling short, and sometimes had the wrong sign.", "Doping only moves the Fermi level in the static crystal's bands, which is crude at 10²¹ per cm³. Phonon drag and polarons are left out, and whether the crystal can be so doped or so heated isn't calculated.", "The remaining notes are on the crystal's structure and ground state.", "r²SCAN+rVV10 puts Cu's and Ag's filled d levels too high, so such a compound's gap is typically 0.6 to 1.1 eV too narrow, and can close.", "With spin–orbit coupling a gap in r²SCAN+rVV10 is usually too narrow, so it needn't be nearer the real one than the gap without."], "caution": "Some of these results are doubtful; see the notes after them.", "structure": {"cell": {"a": 8.025, "b": 4.105, "c": 11.145, "beta": 104.13}, "sites": [["Ag", "2e", 0.0488, 0.25, 0.4136], ["Bi", "2e", 0.1912, 0.25, 0.9329], ["Bi", "2e", 0.5334, 0.25, 0.3425], ["Se", "2e", 0.0458, 0.25, 0.151], ["Se", "2e", 0.2024, 0.25, 0.6649], ["Se", "2e", 0.69, 0.25, 0.5884], ["Cl", "2e", 0.5948, 0.25, 0.9021]], "relaxed_in": "r²SCAN+rVV10", "starting_structure": "a measured one from the Crystallography Open Database"}, "values": {"net_doping_per_cm3": [1e+18, 1e+19, 1e+20, 1e+21], "seebeck_coefficient_microvolt_per_K": {"300 K": [-392, -207, -105, -25], "600 K": [-531, -341, -182, -54], "900 K": [-193, -402, -233, -80]}, "seebeck_coefficient_with_scattering_by_density_of_states_microvolt_per_K": {"300 K": [-327, -142, -7, -10], "600 K": [-426, -233, -70, -36], "900 K": [-396, -302, -128, -51]}, "seebeck_coefficient_by_axis_microvolt_per_K": {"best conducting": {"300 K": [-395, -211, -109, -20], "600 K": [-536, -344, -183, -48], "900 K": [-319, -407, -231, -73]}, "second": {"300 K": [-385, -200, -102, -40], "600 K": [-539, -352, -204, -72], "900 K": [-69, -418, -260, -97]}, "third": {"300 K": [-390, -203, -94, -10], "600 K": [-507, -316, -148, -38], "900 K": [-23, -358, -199, -70]}}, "conductivity_over_relaxation_time_1e18_per_ohm_m_s": {"300 K": [0.068, 0.66, 5.4, 31], "600 K": [0.055, 0.54, 4.8, 30], "900 K": [0.1, 0.45, 4.1, 28]}, "conductivity_over_relaxation_time_by_axis_1e18_per_ohm_m_s": {"best conducting": {"300 K": [0.12, 1.1, 9.9, 55], "600 K": [0.099, 0.97, 8.7, 52], "900 K": [0.17, 0.81, 7.5, 49]}, "second": {"300 K": [0.045, 0.43, 3.2, 28], "600 K": [0.036, 0.35, 3.2, 28], "900 K": [0.085, 0.32, 3.0, 27]}, "third": {"300 K": [0.041, 0.4, 3.1, 9.3], "600 K": [0.031, 0.3, 2.4, 9.3], "900 K": [0.061, 0.22, 1.8, 9.2]}}, "undoped_seebeck_coefficient_microvolt_per_K": {"600 K": 5, "900 K": 51}, "undoped_seebeck_coefficient_with_scattering_by_density_of_states_microvolt_per_K": {"600 K": -595, "900 K": -357}, "undoped_seebeck_coefficient_by_axis_microvolt_per_K": {"best conducting": {"600 K": -226, "900 K": -122}, "second": {"600 K": 244, "900 K": 204}, "third": {"600 K": 198, "900 K": 221}}, "undoped_conductivity_over_relaxation_time_1e18_per_ohm_m_s": {"600 K": 0.0035, "900 K": 0.093}, "undoped_conductivity_over_relaxation_time_by_axis_1e18_per_ohm_m_s": {"best conducting": {"600 K": 0.0051, "900 K": 0.13}, "second": {"600 K": 0.003, "900 K": 0.084}, "third": {"600 K": 0.0025, "900 K": 0.061}}, "undoped_carriers_of_each_sign_per_cm3": {"600 K": 3.5e+16, "900 K": 1.1e+18}, "fermi_level_above_the_conduction_band_bottom_eV": {"300 K": [-0.05, 0.02, 0.14, 0.34], "600 K": [-0.17, -0.05, 0.1, 0.34], "900 K": [-0.29, -0.15, 0.04, 0.33]}, "conductivity_mass_in_electron_masses": {"300 K": [0.41, 0.43, 0.52, 0.91], "600 K": [0.51, 0.52, 0.59, 0.95], "900 K": [0.63, 0.64, 0.69, 0.99]}, "seebeck_mass_in_electron_masses": {"300 K": [0.45, 0.47, 0.82, 0.83], "600 K": [0.68, 0.7, 0.88, 0.92], "900 K": [0.84, 0.85, 0.92, 0.93]}, "highest_power_factor_over_relaxation_time_1e10_W_per_m_K2_s": {"300 K": 7.9, "600 K": 18, "900 K": 27}, "doping_at_that_power_factor_per_cm3": {"300 K": 2e+20, "600 K": 2e+20, "900 K": 3e+20}, "seebeck_coefficient_at_that_power_factor_microvolt_per_K": {"300 K": -86, "600 K": -134, "900 K": -158}, "with_a_coefficient_of_at_least_100_microvolt_per_K": {"highest_power_factor_over_relaxation_time_1e10_W_per_m_K2_s": {"300 K": 6.8}, "doping_at_that_power_factor_per_cm3": {"300 K": 1e+20}, "seebeck_coefficient_at_that_power_factor_microvolt_per_K": {"300 K": -100}}, "gap_of_these_bands_eV": 0.81}, "ground_state": {"method": "r²SCAN+rVV10", "program": "dft", "energy_above_hull_meV_per_atom": 0, "magnetic_order": "none"}, "notes_on_the_results": {"notes": ["The bands are r²SCAN's, corrected by a fit to HSE06's own levels at 36 k-points. Near the edges the fit misses a point that is left out of it by about 4 meV, on average.", "The bands have a gap of 0.81 eV. HSE06 was made self-consistent on a thin k-mesh, which can widen a narrow gap by about 0.05 eV.", "Within 0.3 eV of their bottom, the conduction bands have minima at the zone-boundary point k = (0.5, 0, −0.5) (one valley) and at a point near k = (0, 0.19, 0.5) (2 valleys, 0.16 eV higher). Here k is in the reciprocal axes of the conventional cell. Valleys with a barrier of under 15 meV between them count as one. Where two bands cross, the interpolation can make the crossing look like a valley.", "The sums count the calculated bands' states within 1.2 eV of the band edges, with BoltzTraP2's limit on the Fermi function's argument (fd._FD_XMAX) set to 60. For the second set, our script finds the mean squared velocity at each energy in bins of 0.005 meV, on up to eight randomly shifted k-meshes.", "BoltzTraP2 interpolated the bands from 1,303 k-points that symmetry leaves distinct, and misses further points near the edges by about 1 meV. The crystal's lattice planes lie up to 10.8 Å apart, so each k-point near a band edge was put on a line of 12 across the zone, at right angles to those planes. As a check, the sums were repeated with lines of half as many, and with a Fourier series that is smoother from one line to the next, each time with other random shifts. That changes the given tables of Seebeck coefficients and conductivities by 3% or less, with a coefficient's size taken as at least 86 μV/K and at most 500.", "The undoped crystal's own electrons and holes change the coefficient by 10 μV/K or more up to 10¹⁹ per cm³ at 900 K, and the second set's often at heavier doping and lower temperature too. Those values hang on the gap, and on giving electrons and holes the same relaxation time.", "The undoped values hang on the gap, and the coefficient above all on the assumption that electrons and holes have the same relaxation time. At 600 and 900 K the two sets disagree even in its sign, so the bands alone don't settle it. At 600 K they hold only for a perfect crystal, since a real one's defects can outnumber so few carriers. At 300 K so few carriers cross the gap that they aren't given.", "The highest power factor is sought among the dopings of 10¹⁷ to 10²¹ per cm³ that give the coefficient the carriers' own sign, and leave the Fermi level within 0.5 eV of the gap. At 300 K its coefficient is under 100 μV/K in size, so the carriers' own conduction of heat would leave a poor thermoelectric."]}, "run_times": {"this_property": ["r²SCAN single point (14 atoms, 30 k-points): 15 s on 4 vCPUs (AMD EPYC).", "r²SCAN single point (14 atoms, 120 k-points): 10 s on 16 vCPUs (AMD EPYC).", "r²SCAN single point with band energies, 2 runs (14 atoms, 70 k-points): 16 s (bands at 79 k-points) and 20 s (bands at 134 k-points) on 16 vCPUs (AMD EPYC).", "r²SCAN single point with band energies, 3 runs (14 atoms, 70 k-points): from 20 s (bands at 5 k-points) to 22 s (bands at 10 k-points) on 4 vCPUs (AMD EPYC), summing to 63 s.", "r²SCAN+SOC single point with band energies, 12 runs (14 atoms, 60 k-points): from 15 s (bands at 6 k-points) to 1.8 min (bands at 60 k-points) on 16 vCPUs, summing to 12 min.", "Gaussian-process model of a hybrid's correction to the bands, 3 runs: 2 to 3 s each on 4 vCPUs (AMD EPYC), summing to 7 s.", "HSE06+SOC single point with band energies, 4 runs (14 atoms, 12 k-points, light settings): from 1.9 min (bands at 6 k-points) to 2.2 min (bands at 9 k-points) on 32 vCPUs (Intel Xeon), summing to 8.4 min.", "r²SCAN+SOC single point with band energies, 11 runs (14 atoms, 60 k-points): from 66 s (bands at 73 k-points) to 3.1 min (bands at 74 k-points) on 16 vCPUs (Intel Xeon), summing to 19 min.", "BoltzTraP2, band interpolation and Boltzmann transport, 3 runs (14 atoms, 9 bands): from 19 s (1,138 irreducible k-points) to 24 s (1,303 irreducible k-points) on 4 vCPUs, summing to 62 s.", "BoltzTraP2, band interpolation and search for valleys (14 atoms, 9 bands, 505 irreducible k-points): 7 s on 4 vCPUs (Intel Xeon).", "Together these used 13 vCPU-hours."]}}